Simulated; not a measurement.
{"formula": "Pb2MgIrO6", "space_group": "P2_1/c", "property": "plasma frequency and Fermi velocity", "method": {"name": "r²SCAN", "program": "The DFT code and BoltzTraP2 26.3.1", "known_error": "In our tests on 28 metals, its plasma frequencies missed the measured ones by 13% in the median and were mostly too high, most of all in the magnets Fe and FeSn, at 1.7 and 2.6 times the measured."}, "notes": ["BoltzTraP2 interpolated the bands from 1124 irreducible k-points. The sums over the Fermi surface are at 300 K, without spin–orbit coupling. The plasma frequency is Drude's, unscreened. All electrons are taken to have one mean free path λ, which isn't calculated. Correlations that make electrons heavier are left out.", "These are the figures of the magnetic order that is given, and can change much with that order.", "The remaining notes are on the crystal's structure and ground state.", "Without a U, r²SCAN can turn an insulating oxide or halide with moments into a metal.", "The magnetic orders were compared without spin–orbit coupling, which is strong on Ir, and can change which is lowest.", "r²SCAN can give a metal moments that are too large, or that the real one lacks, and can choose the wrong order."], "caution": "Some of these results are doubtful; see the notes after them.", "values": {"plasma_frequency_eV": 0.71, "rms_fermi_velocity_1e5_m_per_s": 2.06, "resistivity_times_mean_free_path_1e-16_ohm_m2": 206, "lowest_plasma_frequency_eV": 0.5, "highest_plasma_frequency_eV": 0.85, "resistivity_times_mean_free_path_along_best_axis_1e-16_ohm_m2": 158, "resistivity_times_mean_free_path_along_worst_axis_1e-16_ohm_m2": 362}, "structure": {"cell": {"a": 5.665, "b": 5.614, "c": 9.72, "beta": 126.19}, "sites": [["Pb", "4e", 0.2386, 0.0084, 0.7507], ["Mg", "2a", 0, 0, 0], ["Ir", "2d", 0.5, 0, 0.5], ["O", "4e", 0.2144, 0.2352, 0.4601], ["O", "4e", 0.2284, 0.7505, 0.4596], ["O", "4e", 0.3284, 0.0049, 0.2604]], "relaxed_in": "r²SCAN", "starting_structure": "a calculated one from the Alexandria database"}, "ground_state": {"method": "r²SCAN", "program": "dft", "energy_above_hull_meV_per_atom": 45, "magnetic_order": "antiferromagnetic"}, "notes_on_the_results": {"notes": ["The plasma frequency is 0.85 eV normal to the bc plane, 0.74 along b and 0.50 along c, with a root mean square of 0.71. On their own k-mesh, these sums have 0.057 states per eV and atom at the Fermi level.", "The resistivity times λ is 158 × 10⁻¹⁶ Ω m² at 2° from the normal to the bc plane, 183 along b and 362 at 2° from c, with a harmonic mean of 206.", "In this method it has few carriers, whose number rests on a slight overlap of the bands, so these figures are only rough.", "The remaining notes are on the crystal's structure and ground state.", "Spin–orbit coupling takes the ground state's density of states at the Fermi level from 0.06 to 0.11 per eV per atom."]}, "run_times": {"this_property": ["r²SCAN single point with band energies, 6 runs (20 atoms, 350 k-points, spin-polarised): from 77 s (bands at 562 k-points) to 1.9 min (bands at 141 k-points) on 16 vCPUs (Intel Xeon), summing to 9.3 min.", "BoltzTraP2, band interpolation and Boltzmann transport, 3 runs (20 atoms, 12 bands): from 5 s (141 irreducible k-points) to 10 s (1,124 irreducible k-points) on 4 vCPUs (AMD EPYC), summing to 20 s.", "Together these used 2.5 vCPU-hours."]}}